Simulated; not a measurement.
{"formula": "SrIr3Si2", "space_group": "P6/mmm", "property": "Mössbauer parameters", "of": {"nucleus": "193Ir"}, "method": {"name": "r²SCAN", "program": "dft", "known_error": "These runs use's own PAW data, which differ from the ground state's."}, "notes": ["Spin–orbit coupling is left out, which can move the gradients at and beside Ir. In our tests it moved some heavy elements' by next to nothing, and Bi's in Bi₂Se₃ by over half."], "values": {"sites": {"Ir": {"isomer_shift_mm_per_s": -0.16, "quadrupole_splitting_mm_per_s": 1.79, "Vzz_1e21_V_per_m2": 11.6, "asymmetry": 0.15, "Vzz_axis": "along c"}}}, "structure": {"cell": {"a": 5.685, "c": 3.601}, "sites": [["Sr", "1a", 0, 0, 0], ["Ir", "3g", 0.5, 0, 0.5], ["Si", "2c", "1/3", "2/3", 0]], "relaxed_in": "r²SCAN", "starting_structure": "a calculated one from the Open Quantum Materials Database"}, "ground_state": {"method": "r²SCAN", "program": "dft", "energy_above_hull_meV_per_atom": 21, "magnetic_order": "none"}, "notes_on_the_results": {"notes": ["The parameters are for atoms at rest. Velocities are for the γ ray of 73 keV. The splitting has the sign of eQVzz, for the ground level's tabulated quadrupole moment Q of +751 mb (Stone, IAEA, INDC(NDS)-0833, 2021).", "At Ir, a coarser mesh of k-points changes the quadrupole splitting by 0.15 mm/s.", "By Löwdin's projections in the DFT code, Ir's d orbitals hold 8.14 electrons, and dxy + dx²−y² − (dxz + dyz)/2 − dz² is 0.00, with z along the axis of Vzz. These counts move charge from anions to cations, so they compare only between sites with like neighbours, and to about 0.03 electron. A positive imbalance makes Vzz more positive, but uneven p orbitals, which aren't counted, often outweigh it.", "The isomer shift is against Ir metal, from the density at the nucleus by a straight line that is fitted to the measured shifts of 7 sites. So few sites make the known error itself unsure, and five of them are complex ions, which we calculated in salts of our own choice.", "The remaining notes are on the crystal's structure and ground state.", "The crystal lies 21 meV per atom above another structure of this formula, one built by analogy with a form of PrIr₃Si₂, in space group Imma."]}, "run_times": {"this_property": ["r²SCAN single point with electric field gradients (6 atoms, 5,175 k-points): 25 s on 4 vCPUs (Intel Xeon).", "r²SCAN single point with electric field gradients on a coarser k-mesh as a check (6 atoms, 2,178 k-points): 32 s on 4 vCPUs (Intel Xeon).", "r²SCAN single point (6 atoms, 1,134 k-points): 13 s on 4 vCPUs (AMD EPYC).", "Together these used 4.7 vCPU-minutes."]}}